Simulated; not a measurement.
{"formula": "MgNbRu2", "space_group": "Fm-3m", "property": "Mössbauer parameters", "of": {"nucleus": "99Ru"}, "method": {"name": "r²SCAN", "program": "dft", "known_error": "In our tests its isomer shifts missed 11 measured ones by 0.06 mm/s on average, of a range of 1.9."}, "notes": ["The parameters are for atoms at rest. Velocities are for the γ ray of 89.4 keV.", "The isomer shift is against Ru metal, from the density at the nucleus by a straight line that is fitted to the measured shifts of 11 sites. Four of those are complex ions, which we calculated in salts of our own choice."], "values": {"sites": {"Ru": {"isomer_shift_mm_per_s": -0.16, "quadrupole_coupling_mm_per_s": 0}}}, "structure": {"cell": {"a": 6.228}, "sites": [["Mg", "4a", 0, 0, 0], ["Nb", "4b", 0.5, 0.5, 0.5], ["Ru", "8c", 0.25, 0.25, 0.25]], "relaxed_in": "r²SCAN", "starting_structure": "a calculated one from the Open Quantum Materials Database"}, "ground_state": {"method": "r²SCAN", "program": "dft", "energy_above_hull_meV_per_atom": 9, "magnetic_order": "none"}, "notes_on_the_results": {"notes": ["By Löwdin's projections, Ru's d orbitals hold 7.59 electrons. These counts move charge from anions to cations, so they compare only between sites with like neighbours, and to about 0.03 electron.", "The remaining notes are on the crystal's structure and ground state.", "The crystal lies 9 meV per atom above another structure of this formula, one from OQMD in space group P4/mmm."]}, "run_times": {"this_property": ["r²SCAN single point with electric field gradients, 2 runs (4 atoms): 13 s (19×19×19 k-mesh) and 23 s (25×25×25 k-mesh) on 4 vCPUs (AMD EPYC).", "r²SCAN single point (4 atoms, 15×15×15 k-mesh): 9 s on 4 vCPUs (AMD EPYC).", "Together these used 3.0 vCPU-minutes."]}}